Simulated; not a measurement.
{"formula": "Co2MnSi", "space_group": "Fm-3m", "property": "a calculation that gave no result", "of": {"calculation": "a search for hops in a learned potential", "settings": {"ion": "Co", "by": "interstitial"}}, "method": {"name": "a search for hops in a learned potential, for the crystal as relaxed in r²SCAN", "program": "UPET 0.3.1, and the DFT code"}, "notes": ["The remaining notes are on the crystal's structure and ground state.", "r²SCAN can give a metal moments that are too large, or that the real one lacks, and can choose the wrong order."], "structure": {"cell": {"a": 5.584}, "sites": [["Co", "8c", 0.25, 0.25, 0.25], ["Mn", "4a", 0, 0, 0], ["Si", "4b", 0.5, 0.5, 0.5]], "relaxed_in": "r²SCAN", "starting_structure": "a calculated one from the Materials Project"}, "ground_state": {"method": "r²SCAN", "program": "dft", "energy_above_hull_meV_per_atom": 0, "magnetic_order": "ferromagnetic"}, "notes_on_the_results": {"notes": ["No barrier is given for interstitial Co, since the search in the learned potential failed to reach the saddle of a hop that may decide the barrier. So DFT had no sound path to calculate. The search ran in the learned potential PET-OMat, in a supercell of 64 atoms that repeats every 9.7 Å, with the crystal's lattice held. The interstitial and its saddles were then relaxed again in a cell of 256 atoms (15.8 Å), whose energies are given. The interstitial is a pair of Co atoms 1.97 Å apart that share one Co site. Energies are counted from the interstitial's lowest form. The lowest hops are one in which the interstitial only turns in place, 2 atoms moving by 1.14 and 0.83 Å, with its saddle at 0.18 eV (0.37 in the smaller cell); one in which 3 atoms move together, by 1.63, 0.99 and 0.99 Å, at 0.19 eV (0.38 in the smaller cell); one in which 3 atoms move together, by 1.39, 0.99 and 0.99 Å, at 0.22 eV; one in which 3 atoms move together, by 1.80, 0.99 and 0.99 Å, at 0.23 eV; one in which 3 atoms move together, by 2.35, 0.99 and 0.99 Å, at 0.94 eV in the smaller cell. A saddle that is given only for the smaller cell couldn't be followed into the larger. Of 10 candidate hops, 5 were followed to a saddle. As the potential relaxes them, without DFT, the hops that it followed to a saddle cross the crystal in all three directions at 0.19 eV, which is at best an upper limit. That figure doesn't count as a value. Halfway along, and roughly relaxed by the potential in the smaller cell, one hop whose saddle wasn't reached lies at 0.00 eV. The search broke down there, so that is no result. Every barrier, place, length and energy here, but the perfect crystal's, comes from structures that the learned potential relaxed and DFT didn't. Fixed settings of the search for hops, unless a run says otherwise: BFGS relaxes the defect's forms to 0.015 eV/Å or for 150 steps, whichever comes first. A band starts with 5 to 9 images between its ends, and has springs of 1 eV/Å² and the improved tangent. FIRE moves it to 0.3 eV/Å or for 25 steps, and then, with its top image climbing and looser limits for the others, to 0.04 eV/Å or for 80 steps. A band that passes a resting place is split there. A top image that hasn't settled is then moved on its own, by BFGS. A hop is given up if its ends relax to other places, if over 0.12 eV/Å is left on its top image, or if an atom jumps over 2.2 Å between images. In a larger cell BFGS relaxes each form and saddle to 0.01 eV/Å or for 110 steps, with a saddle kept from moving along its band. Any band still running 120 minutes into the search is stopped, and so is any relaxation at 180 minutes. Within one search, any second potential only recalculates the energies, with no atom moved, and its figures aren't given here."]}, "run_times": {"this_calculation": ["The learned potential PET-OMat, relaxations and nudged elastic bands for an interstitial's hops (65 atoms, at least 5 paths, minima and saddles relaxed again with 257 atoms): 16 min on 16 vCPUs (AMD EPYC)."]}}